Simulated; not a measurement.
{"formula": "GaCrCl2F", "space_group": "P4/mmm", "property": "orbital make-up of the electronic states", "method": {"name": "r²SCAN+U (U = 1 eV on Cr), with Löwdin's projections of the states", "program": "our DFT code", "known_error": "In our tests on eleven compounds of Cr to Ni, VASP's U, which acts on other orbitals than our DFT code's, gave the d states 1 to 9 points more of the valence edge, in one made the lowest empty state another band's, and moved the d states' centre up by up to 0.4 eV and the anion's p down by up to 0.6 in the five where those were compared, while another choice of orbitals often changes a share by 10 to 60% of itself."}, "notes": ["Our DFT code projects the states on free atoms' orbitals, made orthogonal by Löwdin's method, and our own script averages over energy, so counts and shares are approximate.", "A shell's centre is the mean energy of the middle 80% of its filled states, over all its element's atoms, and its marks are the means around their 10% and 90% points. Its count includes its share of the bonds, so a formally empty shell has one too.", "What a shell has below the lowest energy that is counted, as in the 2s bands of N, O and F, is left out, so its count can be short.", "Energies are from the valence-band top, and states are counted down to −12 eV, or −17 for Ga 4s. A shell may have gaps between its marks, so its centre is a mean and needn't be a level. Weight in a distant band can pull a mark far out, and the centre too.", "The U lowers the filled states of the shell that it acts on and raises the empty ones, so these figures depend on its size.", "The shares of the highest filled and the lowest empty state are means over any states that are degenerate with them. Those within 0.3 eV can differ, since a flatter band nearby can outweigh that state.", "The rest of the states lies in shells that aren't named, such as most elements' outer s, or in no orbital, as between the atoms. Most metals' empty p shells aren't projected on, so their neighbours' counts and shares take in part of that weight.", "The remaining notes are on the crystal's structure and ground state.", "In our tests on five chlorides and bromides, the gap in r²SCAN with a U was up to 1.5 eV too narrow. We have tested no fluoride, whose gap may be several eV too narrow.", "r²SCAN+U can choose the wrong magnetic order, or give one to a crystal that really has none."], "caution": "The crystal's structure or ground state is in some doubt; see the notes after the results.", "structure": {"cell": {"a": 5.131, "c": 3.884}, "sites": [["Ga", "1a", 0, 0, 0], ["Cr", "1d", 0.5, 0.5, 0.5], ["Cl", "2e", 0, 0.5, 0.5], ["F", "1c", 0.5, 0.5, 0]], "relaxed_in": "r²SCAN+U (U = 1 eV on Cr)", "starting_structure": "a calculated one from the Alexandria database"}, "values": {"filled_shells": {"Ga 4s": {"electrons_per_atom": 1.9, "centre_eV": -4.62, "lower_mark_eV": -6.7, "upper_mark_eV": -2.5}, "Ga 4p": {"electrons_per_atom": 0.6, "centre_eV": -4.59, "lower_mark_eV": -6.3, "upper_mark_eV": -2.9}, "Cr 3d": {"electrons_per_atom": 4.4, "centre_eV": -2.2, "lower_mark_eV": -6.0, "upper_mark_eV": -0.6}, "Cl 3p": {"electrons_per_atom": 5.5, "centre_eV": -4.3, "lower_mark_eV": -6.0, "upper_mark_eV": -2.8}, "F 2p": {"electrons_per_atom": 5.7, "centre_eV": -6.33, "lower_mark_eV": -7.8, "upper_mark_eV": -4.3}}, "shares_within_0.3_eV_of_the_valence_band_top_percent": {"Cr 3d": 70, "Cl 3p": 24, "the rest": 6}, "shares_within_0.3_eV_of_the_conduction_band_bottom_percent": {"Ga 4p": 86, "Cl 3p": 3, "Cr 3d": 2, "Ga 4s": 1, "the rest": 9}, "shares_of_the_highest_filled_state_percent": {"Cr 3d": 68, "Cl 3p": 27, "the rest": 5}, "shares_of_the_lowest_empty_state_percent": {"Ga 4p": 90, "the rest": 10}}, "ground_state": {"method": "r²SCAN+U", "program": "our DFT code", "energy_above_hull_meV_per_atom": 115, "magnetic_order": "antiferromagnetic", "kind_of_order_is_decided_in_this_method": false}, "notes_on_the_results": {"notes": ["The remaining notes are on the crystal's structure and ground state.", "The magnetic order is in doubt, since the runs that ranked the orders may have filled the orbitals differently.", "In its magnetic order, a distortion strains the crystal by up to 0.8%, which is averaged out in the structure that is given.", "The electrons with a U may settle in several states, and this is the lowest that a search found in this cell."]}, "run_times": {"this_property": ["Our DFT code, r²SCAN+U single point with density of states (10 atoms, 150 k-points, 891-point k-mesh for the density of states, spin-polarised): 29 s on 16 vCPUs (Intel Xeon)."]}}